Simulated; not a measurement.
{"formula": "MgMnTeO6", "space_group": "P-31c", "property": "magnetic ordering temperature, exchange couplings and magnons", "method": {"name": "r²SCAN+U (U = 1.7 eV on Mn) fit to collinear orders' energies, with a classical Monte Carlo", "program": "The DFT code and UppASD 6.0.2", "known_error": "On oxides and fluorides with a U it was mostly too low, and came within a quarter of the measured ordering temperature for 7 of 9 in our first test but only 1 of 11 in a second, where it gave 0.1 to 2 times the measured one, and it was far too high for a ferromagnetic iodide."}, "notes": ["These values belong to the calculated collinear order, which may well not be the real one, and another order would have others.", "The couplings are from the energies of collinear orders, with the relaxed crystal held. 11 runs were made, in cells of up to 36 atoms. The k-meshes have 24 to 75 points.", "The model leaves out anisotropy, which can hold a collinear order against a small gain.", "The Curie–Weiss temperature is much rougher than an ordering temperature, and can have the wrong sign where couplings compete.", "A coupling's neighbours are the number of such pairs that an atom of its first site has, on average.", "With the same couplings, quantum spins S would have mean-field and Curie–Weiss temperatures (S + 1)/S times as large as these classical ones.", "With a U the couplings and magnons may still be too strong. Classical spins order too low, which can hide that in the temperature.", "The values leave out spin–orbit coupling.", "The remaining notes are on the crystal's structure and ground state.", "In our tests on oxides, the gap in r²SCAN with a U missed measured ones by 0.5 eV on average, and was about as often too wide as too narrow.", "r²SCAN+U can choose the wrong magnetic order, or give one to a crystal that really has none."], "caution": "Some of these results are doubtful; see the notes after them.", "structure": {"cell": {"a": 4.971, "c": 9.061}, "sites": [["Mg", "2b", 0, 0, 0], ["Mn", "2c", "1/3", "2/3", 0.25], ["Te", "2d", "2/3", "1/3", 0.25], ["O", "12i", 0.0038, 0.3579, 0.1351]], "relaxed_in": "r²SCAN+U (U = 1.7 eV on Mn)", "starting_structure": "a calculated one from the Alexandria database"}, "values": {"neel_temperature_K": null, "mean_field_temperature_K": null, "curie_weiss_temperature_K": -17, "model_keeps_the_order": false, "magnon_bandwidth_meV": null, "mean_spins_with_what_they_induce_μB": {"Mn": 3.0}, "chief_couplings": [{"pair": "Mn–Mn", "distance_Å": 4.97, "neighbours": 6, "spins": "67% opposed", "J_meV": -0.79}, {"pair": "Mn–Mn", "distance_Å": 5.36, "neighbours": 6, "spins": "33% opposed", "J_meV": 0.06}, {"pair": "Mn–Mn", "distance_Å": 7.31, "neighbours": 6, "spins": "opposed", "J_meV": 0.01}]}, "ground_state": {"method": "r²SCAN+U", "program": "dft", "energy_above_hull_meV_per_atom": 0, "magnetic_order": "antiferromagnetic"}, "notes_on_the_results": {"notes": ["They are fitted to E = −Σ J e·e over pairs of unit vectors, so a positive J favours parallel spins. There are 4 couplings, out to 9.1 Å, which take in those of longer bonds. Of the couplings, 1 is too small to tell from none, and taken as none. The fit has no separate term for 3 bonds within that reach, the shortest at 8.61 Å, so their couplings are either missing or taken in by others. The fit misses the energies by 0.00 meV per spin, where those energies span 3.4 meV per spin.", "All of one atom's couplings add up to: Mn +1.66 meV. In such a sum each counts as positive where it favours this order. In the model, parallel spins lie 3.0 meV per spin above this order, with the structure held.", "Cooled in UppASD, the model ends in a spiral or canted state, 0.36 meV per spin below this order. That gain is 30.0% of the cooled state's energy. In that state the Mn–Mn pairs at 4.97 Å that are parallel in this order have a mean cosine of −0.50, and the Mn–Mn pairs at 4.97 Å that are opposed in this order have a mean cosine of −0.50.", "In a classical Monte Carlo (UppASD) the cooled state orders at 2.2 K, against 9.2 K in mean field. Since that state isn't the collinear order that was calculated, neither of its temperatures is given as a value. In two directions or three the order has next to no stiffness against a slow twist, since its couplings are weak there, or cancel. The Monte Carlo's figure then rests on what little holds the order together, and on the shape of the sample that was simulated, so it isn't given as a value. Whether and where the real crystal orders would also depend on quantum fluctuations and on the anisotropy, which is left out."]}, "run_times": {"this_property": ["r²SCAN+U single point, 9 runs (36 atoms, spin-polarised): from 6 s (24 k-points) to 18 s (48 k-points) on 16 vCPUs (AMD EPYC), summing to 91 s.", "r²SCAN+U single point, 2 runs (18 atoms, 75 k-points, spin-polarised): 7 to 11 s each on 4 vCPUs (AMD EPYC).", "UppASD, classical Heisenberg Monte Carlo temperature scan with the model's ground state (4 spins and 36 couplings per cell, supercells of some thousands of spins): 48 s on 16 vCPUs (AMD EPYC).", "Together these used 38 vCPU-minutes."]}}